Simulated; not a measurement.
{"formula": "VC10O6N3H8", "space_group": "C2", "property": "Bader charges", "method": {"name": "r²SCAN+rVV10, with Bader's analysis of the density", "program": "our DFT code", "known_error": "In our tests on over 100 crystals, our DFT code's and VASP's mean charges of an element differed by 0.01 e in the median, and by about 0.3 e at most, in perchlorates, where our DFT code's match a calculation with all the electrons."}, "notes": ["Sites are numbered by element in the order of the structure's list, and are given only where an element's atoms differ by 0.05 e or more.", "A Bader charge is not an oxidation state: in a salt it's usually smaller, and in an alloy it also counts how the atoms share the space.", "Our own script averages the atoms' charges, and gives any maximum of the density on a bond between two like atoms of a non-metal or metalloid to those atoms.", "The remaining notes are on the crystal's structure and ground state.", "In a crystal of molecules, the gap in r²SCAN+rVV10 was typically 35 to 45% narrower than by G₀W₀ in our tests."], "structure": {"cell": {"a": 9.248, "b": 12.261, "c": 6.331, "beta": 131.18}, "sites": [["V", "2a", 0, -0.003, 0], ["C", "2a", 0, 0.389, 0], ["C", "2b", 0, 0.8152, 0.5], ["C", "4c", 0.0433, 0.6438, 0.4451], ["C", "4c", 0.0732, 0.2196, 0.9051], ["C", "4c", 0.0745, 0.3327, 0.8987], ["C", "4c", 0.1503, 0.1402, 0.8201], ["O", "4c", 0.1221, 0.0394, 0.85], ["O", "4c", 0.1728, 0.9224, 0.2607], ["O", "4c", 0.2313, 0.168, 0.7358], ["N", "2a", 0, 0.1674, 0], ["N", "4c", 0.068, 0.7511, 0.4131], ["H", "2a", 0, 0.4774, 0], ["H", "2b", 0, 0.9032, 0.5], ["H", "4c", 0.092, 0.5783, 0.3926], ["H", "4c", 0.1295, 0.7804, 0.3366], ["H", "4c", 0.1342, 0.3739, 0.8195]], "relaxed_in": "r²SCAN+rVV10", "starting_structure": "a measured one from the Crystallography Open Database"}, "values": {"mean_charges_e": {"V": 2.22, "C": 0.65, "O": -1.12, "N": -1.37, "H": 0.26}, "charges_of_unlike_sites_e": {"C1": 0.0, "C2": 1.1, "C3": 0.41, "C4": 0.53, "C5": 0.01, "C6": 1.76, "O1": -1.21, "O2": -0.91, "O3": -1.24, "N1": -1.4, "N2": -1.35, "H1": 0.1, "H2": 0.23, "H3": 0.17, "H4": 0.56, "H5": 0.16}, "mean_basin_volumes_Å3": {"V": 7.4, "C": 8.5, "O": 17.0, "N": 12.5, "H": 4.7}}, "ground_state": {"method": "r²SCAN+rVV10", "program": "our DFT code", "energy_above_hull_meV_per_atom": 183, "magnetic_order": "none"}, "notes_on_the_results": {"notes": ["The remaining notes are on the crystal's structure and ground state.", "Its volume ends 6% smaller than in the measured structure from which it began. The calculation leaves out thermal and zero-point expansion."]}, "run_times": {"this_property": ["Our DFT code, r²SCAN+rVV10 single point with Bader charges (28 atoms, 144 k-points): 21 s on 16 vCPUs (AMD EPYC)."]}}